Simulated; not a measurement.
{"formula": "Ni6ZnAl", "space_group": "P4/mmm", "property": "magnetic ground state among collinear orders", "method": {"name": "r²SCAN", "program": "dft", "known_error": "On metals of V to Ni other than oxides and halides in our tests, it told rightly whether a magnet has a net moment or is an antiferromagnet in 82 of 96, made strong magnets' net moments 14% too large on average, and gave moments to 13 of 22 that have no magnetic order. Its competing phases and elements may have used any of our builds. Put on one zero, their energies agreed within 0.13 meV per atom in nine of ten, but about one magnetic run in fifty ended in another state."}, "notes": ["The moments are spins alone, and a site's is that within a sphere whose radius is about 0.4 of its atom's shortest bond.", "A label such as Ni1 counts that element's sites, in the structure's order.", "Moments that are too large can reverse the polarisation's sign, as they do in iron.", "In our tests r²SCAN made most magnetic metals' net moments too large, a few by over half. A weak moment can be several times too large, and even a large one may not be real."], "caution": "Some of these results are doubtful; see the notes after them.", "values": {"magnetic_order": "ferromagnetic", "kind_of_order_is_decided_in_this_method": true, "net_moment_μB_per_formula_unit": 2.34, "magnetisation_T": 0.31, "site_moments_μB": {"Ni1": 0.51, "Ni2": 0.41, "Ni3": 0.45, "Al": -0.03}, "spin_polarisation_at_fermi_level_percent": -60, "list_of_orders": [{"order": "parallel spins", "energy_meV_per_magnetic_atom": 0}, {"order": "no moments", "energy_meV_per_magnetic_atom": 40}]}, "structure": {"cell": {"a": 3.528, "c": 7.067}, "sites": [["Ni", "1a", 0, 0, 0], ["Ni", "1b", 0, 0, 0.5], ["Ni", "4i", 0, 0.5, 0.2511], ["Zn", "1c", 0.5, 0.5, 0], ["Al", "1d", 0.5, 0.5, 0.5]], "relaxed_in": "r²SCAN", "starting_structure": "a calculated one from the Alexandria database"}, "ground_state": {"method": "r²SCAN", "program": "dft", "energy_above_hull_meV_per_atom": 11}, "notes_on_the_results": {"notes": ["By their coarse meshes of k-points, the list's energies can be several meV off.", "The polarisation is averaged over about 0.1 eV, and is negative since it favours the minority spin.", "This is the lowest state found from 16 collinear starts. The list's distances and energies, per Ni, are from rougher runs with fewer k-points, on the structure relaxed from parallel spins. With the full k-points, and relaxed only where that promised a gain, the best other state lies 41 meV per Ni higher."]}}